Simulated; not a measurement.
{"property": "core-level binding energies and their shifts (XPS)", "surface": "bare InAs(110)", "species": "What this step leaves on the surface.", "step": "Dissociative adsorption, on bare InAs(110): H₂ dissociates at a bond to H", "equation": "H₂ → H* + H*", "notation": "A star marks what is bound to the surface.", "molecules": ["H₂, hydrogen"], "structure_from": "r²SCAN+rVV10 in our DFT code relaxed it, after a search with a learned potential. In that functional the step's energy is +0.07 eV, where a negative one is downhill. That doesn't show that the step occurs, and the product may have lower forms.", "series": ["Core levels after a step on several surfaces: H₂ dissociates at a bond to H, changing the surface", "Core levels after a step on bare InAs(110): HY dissociates at a bond to H, changing the molecule HY"], "slab": "The slab was cut from the bulk crystal, with 5 atomic layers and a bare, relaxed back. The lowest 2 are held. Here its cell has 30 In, 30 As and 2 H in all, on 1.57 nm², which makes 0.64 of the added species per nm².", "definition": "A binding energy is the energy that takes one electron out of that atom's core shell, with the other electrons relaxed and the nuclei held, as in the main line of an X-ray photoelectron spectrum (XPS). It counts from the clean face's vacuum level, with the substrate's own lines held where they are on the clean face, as spectra are aligned in practice. A measured spectrum counts from the sample's Fermi level, and so lies several eV lower, so it's the distances between the lines here, the substrate's included, that compare with one. A shift is this line less the other, so that a positive one is a higher binding energy. Its initial-state part is the change in the depth of the shell's Kohn–Sham level without a hole, and its final-state part is the rest, which is negative where the hole is better screened. Satellites, multiplets and vibrations are left out.", "method": "Plane-wave PAW DFT in VASP 6.6.1, in r²SCAN, HSE06 and PBEsol, all on that one structure, with a cutoff of 450 eV, real-space projectors, Gaussian smearing of 0.05 eV, a shifted 2×2 mesh, and the Coulomb kernel cut off across the vacuum. The PAW files are In_d, As_GW and H. Each energy is the difference of two self-consistent total energies, with and without the hole (ΔSCF). The hole is spherical and has no spin, and the rest of the core is frozen. The runs have no spin. The electron leaves the slab. Our own classical correction turns the thin slab, with a hole in every cell, into a thick solid with one hole. It treats the hole as a charge in a layered dielectric (after Komsa and Pasquarello, Phys. Rev. Lett. 110, 095505, 2013), whose permittivity is the slab's own answer to a field in r²SCAN. With a hole the bands' fillings are held, with few or no empty bands, so VASP's warnings of too few bands and of their order are expected. The energy is minimised until a step gains under 3 meV, or for at most 16 steps (twice, if those still gain over 30), in PBEsol from the ground state's orbitals, and then in each other functional from the last one's. That aims at the state which grows out of the ground state, though where the hole pulls an empty level down, electrons can drift into it. HSE06 took one point of that mesh, plus r²SCAN's change from there to the whole mesh. Charges are Bader's, from critic2, and count the hole's own. They're only a rough guide to a shift, since a hole makes its atom's basin swell, and the border between two atoms of one element moves easily. So a species' gain of Bader electrons overstates what the hole draws from the slab, most of all where its atom is bonded to the surface. A bond here is a distance within about 0.4 Å of the sum of two covalent radii.", "scale": "The calculation gives only differences, so each functional is made to match one measured line of each element, which no shift depends on: In 3d5/2 at 443.9 eV from the Fermi level in indium (as given by the X-Ray Data Booklet), with HSE06 made to match r²SCAN on InMe3 gas instead; As 3d5/2 at 41.7 eV from the Fermi level in arsenic (as given by the X-Ray Data Booklet), with HSE06 made to match r²SCAN on AsH3 gas instead. ", "known_errors": "Our lab check was on bare and ended faces of Si, Ge, diamond and SiC, small organic molecules on Si and Ge, and bare III–V faces. r²SCAN missed 31 measured shifts between two lines of one element in one sample by 0.12 eV on average, or 25% of their mean size (HSE06 by 0.12 eV and PBEsol by 0.14 eV), and by 0.6 at most, and had the right sign in 24 of the 25 of 0.2 eV or more. It missed 6 distances between lines of unlike elements by 0.17 eV on average, or 0.06% (HSE06 by 0.16 eV and PBEsol by 0.24 eV), and by 0.3 at most. In a change of those from one species or surface to another it missed by 0.23 eV, or 25% of the changes' mean size. That met our own marks. It had no case like this one, with such a species on this sort of substrate, so these values' errors may be larger. The scale of In and As is set in a metallic crystal, and carries over to other materials less well. On such scales r²SCAN's binding energies of gases were off from measurements by -0.1 to +0.1 eV for Sn, -1.2 to -0.3 eV for Ti, -1.1 to -0.3 eV for Cr, +0.3 to +0.4 eV for Fe and +0.2 to +0.9 eV for Co (at most 0.3%), and no other element was tested. A distance between such a line and another element's has that error too, and shifts between like compounds should be surer. On the molecules by which we chose the PAW files, r²SCAN's shifts differed on average from those of all-electron PySCF, whose whole core relaxes, by 0.04 eV for In (2%; 3 molecules; 0.08 eV in the final-state part alone) and 0.07 eV for As (3%; 3 molecules; 0.03 eV in the final-state part alone). In tests on a few insulators and semiconductors, a line moved by 0.03 eV on average and 0.16 at most with the holes twice as far apart, at the same coverage (21 holes, in PBEsol); by 0.03 eV on average and 0.10 at most with a thicker slab (9 holes, in PBEsol); by 0.01 eV on average and 0.08 at most with a finer k-mesh (15 holes, in PBEsol); by 0.03 eV on average and 0.13 at most with a cutoff of 600 eV and exact projectors (9 holes, in r²SCAN). Between our thin slabs of one compound, the distance of the substrate's own lines from each other varies by up to about 0.4 eV (0.7 in SrTiO₃). No shift of a surface species from a free molecule was checked against measurements, and such a one also has the error of the face's vacuum level. The lines are for this coverage, and include the field of the species in the other cells. In three PBEsol tests outside metals, a quarter of the coverage moved a line by 0.14 to 0.37 eV, or 14 to 27% of the species' change to the vacuum level. A line also depends on its structure: bonds 0.02 Å shorter moved one molecule's Hf 4f by 0.22 eV.", "substrate": {"about": "Its own lines are of a hole on one atom near the clean slab's middle, which is only 5 Å under its outermost atoms, moved by their initial-state shifts to the mean of that element's atoms there.", "binding_energy_eV": {"In 3d5/2": {"r²SCAN": 449.02, "HSE06": 448.98, "PBEsol": 448.92}, "As 3d5/2": {"r²SCAN": 45.34, "HSE06": 45.39, "PBEsol": 45.45}}, "electronic_permittivity_in_the_slab's_middle_in_r²SCAN": 11.7, "change_of_the_vacuum_level_from_the_clean_face's_in_r²SCAN_eV": 0.01}, "lines": [{"line": "In 3d5/2", "atom": "In1", "which_is": "surface In bonded to H and 3 As", "atoms_like_it_with_itself": 1, "bond_lengths_ang": {"H": [1.73], "As": [2.63, 2.65, 2.75]}, "height_over_the_clean_face's_outermost_heavy_atom_ang": -0.1, "binding_energy_eV": {"r²SCAN": 448.86, "HSE06": 448.81, "PBEsol": 448.8}, "shifts": [{"from": "the substrate's own line", "eV": {"r²SCAN": -0.16, "HSE06": -0.17, "PBEsol": -0.12}, "initial-state_part_in_r²SCAN_eV": -0.41, "final-state_part_in_r²SCAN_eV": 0.25}], "in_r²SCAN": {"bader_charge_without_and_with_the_hole_e": [0.86, 1.01], "correction_for_the_hole's_images_already_included_eV": 1.86}}, {"line": "As 3d5/2", "atom": "As2", "which_is": "surface As bonded to H and 3 In", "atoms_like_it_with_itself": 1, "bond_lengths_ang": {"H": [1.51], "In": [2.63, 2.66, 2.75]}, "height_over_the_clean_face's_outermost_heavy_atom_ang": -0.4, "binding_energy_eV": {"r²SCAN": 46.01, "HSE06": 46.04, "PBEsol": 46.03}, "shifts": [{"from": "the substrate's own line", "eV": {"r²SCAN": 0.67, "HSE06": 0.65, "PBEsol": 0.58}, "initial-state_part_in_r²SCAN_eV": 0.23, "final-state_part_in_r²SCAN_eV": 0.44}], "in_r²SCAN": {"bader_charge_without_and_with_the_hole_e": [-0.35, -0.4], "correction_for_the_hole's_images_already_included_eV": 1.87}}], "agreement_of_the_functionals": {"shifts_whose_sign_they_agree_on": 2, "shifts_whose_sign_they_disagree_on": 0, "their_mean_span": "0.07 eV, or 17% of the shifts' mean size"}, "clean_face's_top_atoms'_binding_energies_in_r²SCAN_eV": ["As bonded to 3 In, 0.0 Å deep: 45.21", "In bonded to 3 As, 0.7 Å deep: 449.32"], "structure": {"about": "In Å, with z along the outward normal. The atoms with lines are numbered, and the rest of the species and the slab's nearest atoms follow.", "cell_ang": [[12.903, 0.0, 0.0], [0.0, 12.165, 0.0], [0.0, 0.0, 21.0]], "atoms": ["In1 0.00 0.00 0.00", "As2 2.34 1.43 -0.29", "H 2.54 2.38 0.87", "H 0.24 -1.02 1.38", "In 4.74 0.42 -0.62", "As -1.89 1.81 0.18", "As 0.24 -1.40 -2.24", "In 2.38 3.14 -2.32"]}, "run_times": ["the ground state of a slab in VASP, in PBEsol and then r²SCAN, with its answer to a field (62 atoms): 615 s on 16 vCPUs (AMD EPYC).", "the ground state of a slab in VASP, in PBEsol and then r²SCAN and then HSE06 (62 atoms): 1,323 s on 16 vCPUs (AMD EPYC).", "a core hole of a slab in VASP, in PBEsol and then r²SCAN, 2 runs (62 atoms): 411 to 612 s each on 16 vCPUs (AMD EPYC, Intel Xeon).", "a core hole of a slab in VASP, in PBEsol and then r²SCAN and then HSE06, 2 runs (62 atoms): 1,028 to 1,048 s each on 16 vCPUs (AMD EPYC)."]}